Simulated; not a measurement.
{"formula": "YHfIrO6", "space_group": "P-31c", "property": "effective masses", "method": {"name": "r²SCAN without spin–orbit coupling or phonons, as the bare bands' conductivity masses, averaged over each edge's carriers at 300 K", "program": "The DFT code and BoltzTraP2 26.3.1"}, "notes": ["A carrier's mass is the harmonic mean over directions.", "The distance to the next band is the least at one k-point, among the states within 0.1 eV of the edge.", "The masses are averaged over magnetic domains.", "Spin–orbit coupling on its heavy atoms can change the masses markedly.", "The moments are held in their order, which a real crystal may have lost at 300 K. Another order, even of nearly the same energy, can halve or double a heavy mass.", "Values are capped at 50 mₑ. A heavier mass is only rough, and the interpolation's noise can make it far too light.", "Coordinates of k are in the reciprocal axes of the conventional cell.", "The remaining notes are on the crystal's structure and ground state.", "The magnetic orders were compared without spin–orbit coupling, which is strong on Ir, and can change which is lowest.", "r²SCAN can choose the wrong magnetic order, or give one to a crystal that really has none."], "caution": "Some of these results are doubtful; see the notes after them.", "structure": {"cell": {"a": 5.251, "c": 9.773}, "sites": [["Y", "2b", 0, 0, 0], ["Hf", "2c", "1/3", "2/3", 0.25], ["Ir", "2d", "2/3", "1/3", 0.25], ["O", "12i", 0.0161, 0.3604, 0.6375]], "relaxed_in": "r²SCAN", "starting_structure": "a calculated one from the Alexandria database"}, "values": {"electron_mass_mₑ": 5.3, "electron_masses_by_direction_mₑ": {"in the ab plane": 3.6, "along c": "over 50"}, "electron_density_of_states_mass_mₑ": 9.0, "effective_density_of_conduction_states_at_300_K_per_cm3": 6.8e+20, "conduction_bottom_at": "near k = (0.46, −0.23, 0.45)", "distance_to_the_next_conduction_band_of_its_spin_eV": 0.08, "hole_mass_mₑ": 4.5, "hole_masses_by_direction_mₑ": {"in the ab plane": 3.7, "along c": 7.4}, "hole_density_of_states_mass_mₑ": 7.1, "effective_density_of_valence_states_at_300_K_per_cm3": 4.7e+20, "valence_top_at": "near k = (0.46, −0.23, 0.45)", "distance_to_the_next_valence_band_of_its_spin_eV": 0.31}, "ground_state": {"method": "r²SCAN", "program": "dft", "energy_above_hull_meV_per_atom": 95, "magnetic_order": "antiferromagnetic"}, "notes_on_the_results": {"notes": ["Electrons, whose edge lies at a point near k = (0.46, −0.23, 0.45): 3.60 mₑ in the ab plane and 120 along c, with a harmonic mean of 5.33. Their density-of-states mass, with all bands and valleys, is 8.98 mₑ. At the edge's own wavevector, the next band of its spin lies 0.41 eV higher. Among the states within 0.1 eV of the edge, that vertical distance falls to about 0.08 eV.", "HSE06 puts the conduction bottom at Γ, so the electrons' masses may differ from these.", "HSE06 puts the valence top near k = (0.52, −0.26, 0.41), so the holes' masses may differ from these.", "The gap of these bands, 0.29 eV, is well under HSE06's, 1.50, but HSE06 can overstate the gaps of such compounds, so either may be the nearer.", "The real crystal may be a metal, without these band edges.", "The remaining notes are on the crystal's structure and ground state.", "A distortion to a lower symmetry strains the crystal by up to 0.7% and shifts atoms by up to 0.06 Å, which is averaged out in the structure that is given.", "Without a U, the gap in r²SCAN of a compound with moments on an open d shell can be several times too narrow.", "By the formula's charges, its Ir has four 5d electrons, and in an octahedron spin–orbit coupling usually leaves such an ion with no moment (J = 0). So the real crystal may well have no moments on Ir, and no order of them. In our tests K₂OsBr₆ and Ba₂YIrO₆ kept their moments even with the coupling, though both are really non-magnetic (Warzanowski et al., doi:10.1103/PhysRevB.108.125120, 2023; and Hammerath et al., arXiv:1707.06027, 2017)."], "on_the_method": {"known_error": "We have no test on magnets or on bands as narrow as its electrons' and holes', whose masses depend strongly on the functional, and whose real carriers often hop as small polarons."}}, "run_times": {"this_property": ["r²SCAN single point with band energies, 6 runs (18 atoms, 160 k-points, spin-polarised): from 24 s (bands at 2 k-points) to 94 s (bands at 320 k-points) on 16 vCPUs (AMD EPYC), summing to 5.6 min.", "BoltzTraP2, band interpolation and Boltzmann transport (18 atoms, 8 bands, 451 irreducible k-points): 12 s on 4 vCPUs (AMD EPYC).", "Together these used 90 vCPU-minutes."]}}